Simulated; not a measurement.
{"formula": "TiNi4Zn3", "space_group": "Pmma", "property": "orbital make-up of the electronic states", "method": {"name": "r²SCAN, with Löwdin's projections of the states", "program": "our DFT code", "known_error": "In our tests on 61 crystals, our DFT code and VASP agreed within 0.05 eV on a centre and 1 point on a share nine times in ten, but another choice of orbitals often changes a share by 10 to 60% of itself, and typically moves a centre by 0.1 eV, or by 0.3 for an early metal's d and 0.7 for a metal's p."}, "notes": ["Our DFT code projects the states on free atoms' orbitals, made orthogonal by Löwdin's method, and our own script averages over energy, so counts and shares are approximate.", "A shell's centre is the mean energy of the middle 80% of its filled states, over all its element's atoms, and its marks are the means around their 10% and 90% points. Its count includes its share of the bonds, so a formally empty shell has one too.", "In our tests against measurement (in arXiv:1505.05245 and arXiv:2007.11150), r²SCAN put the d states of Zn and Cd 1.6 to 3.2 eV too high.", "Energies are from the Fermi level, and states are counted down to −12 eV, or −17 for Ti 3d and Zn 3d. A shell may have gaps between its marks, so its centre is a mean and needn't be a level. Weight in a distant band can pull a mark far out, and the centre too.", "Densities of states are of both spins, and are converged to about 5%, except beside narrow peaks and in dips. Those at the Fermi level are averaged over about 0.1 eV, so beside a steep edge they take in its tail.", "The rest of the states lies in shells that aren't named, such as most elements' outer s, or in no orbital, as between the atoms. Most metals' empty p shells aren't projected on, so their neighbours' counts and shares take in part of that weight."], "values": {"filled_shells": {"Ti 3d": {"electrons_per_atom": 3.1, "centre_eV": -2.44, "lower_mark_eV": -5.1, "upper_mark_eV": -0.4}, "Ni 3d": {"electrons_per_atom": 9.0, "centre_eV": -2.05, "lower_mark_eV": -3.5, "upper_mark_eV": -1.0}, "Zn 3d": {"electrons_per_atom": 10.0, "centre_eV": -7.45, "lower_mark_eV": -7.9, "upper_mark_eV": -6.9}}, "states_at_the_fermi_level_per_eV_per_atom": 0.38, "mean_states_per_eV_per_atom_in_ranges_from_the_fermi_level": {"−1.5 to 0 eV": 1.02, "−0.3 to 0 eV": 0.47, "0 to 0.3 eV": 0.41, "0 to 1.5 eV": 0.51}, "shares_at_the_fermi_level_percent": {"Ni 3d": 46, "Ti 3d": 24, "Zn 3d": 1, "the rest": 29}, "states_at_the_fermi_level_per_eV_per_atom_of_its_element": {"Ti 3d": 0.73, "Ni 3d": 0.35, "Zn 3d": 0.009}}, "structure": {"cell": {"a": 8.348, "b": 5.389, "c": 4.246}, "sites": [["Ti", "2a", 0, 0, 0], ["Ni", "4h", 0, 0.2544, 0.5], ["Ni", "4k", 0.25, 0.2566, 0.0872], ["Zn", "2b", 0, 0.5, 0], ["Zn", "2e", 0.25, 0, 0.5708], ["Zn", "2f", 0.25, 0.5, 0.5827]], "relaxed_in": "r²SCAN", "starting_structure": "a calculated one from the Alexandria database"}, "ground_state": {"method": "r²SCAN", "program": "our DFT code", "energy_above_hull_meV_per_atom": 16, "magnetic_order": "none"}, "notes_on_the_results": {"notes": ["Within 1.5 eV of the Fermi level the density of states, per eV and atom and averaged over about 0.1 eV, is highest (2.57) at the lower end of that range. Within 1.5 eV of the Fermi level it is lowest (0.36) at +1.25 eV."]}, "run_times": {"this_property": ["Our DFT code, r²SCAN single point with density of states (16 atoms, 315 k-points, 1,536-point k-mesh for the density of states): 31 s on 16 vCPUs (AMD EPYC)."]}}